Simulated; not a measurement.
{"formula": "Sn3Ir2S3", "space_group": "R-3", "property": "Bader charges", "method": {"name": "r²SCAN, with Bader's analysis of the density", "program": "our DFT code", "known_error": "In our tests on over 100 crystals, our DFT code's and VASP's mean charges of an element differed by 0.01 e in the median, and by about 0.3 e at most, in perchlorates, where our DFT code's match a calculation with all the electrons."}, "notes": ["A Bader charge is not an oxidation state: in a salt it's usually smaller, and in an alloy it also counts how the atoms share the space.", "Our own script averages the atoms' charges, and gives any maximum of the density on a bond between two like atoms of a non-metal or metalloid to those atoms.", "The values leave out spin–orbit coupling."], "structure": {"cell": {"a": 12.376, "c": 15.187}, "sites": [["Sn", "18f", 0.0163, 0.1768, 0.3395], ["Sn", "18f", 0.0587, 0.6008, 0.6031], ["Ir", "6c", 0, 0, 0.2416], ["Ir", "18f", 0, 0.4983, 0.2414], ["S", "18f", 0.0178, 0.1819, 0.8348], ["S", "18f", 0.0517, 0.6002, 0.1002]], "relaxed_in": "r²SCAN", "starting_structure": "a calculated one from the Alexandria database"}, "values": {"mean_charges_e": {"Sn": 1.01, "Ir": -0.39, "S": -0.75}, "mean_basin_volumes_Å3": {"Sn": 20.0, "Ir": 20.8, "S": 21.6}}, "ground_state": {"method": "r²SCAN", "program": "our DFT code", "energy_above_hull_meV_per_atom": 0, "magnetic_order": "none"}, "notes_on_the_results": {"notes": ["The remaining notes are on the crystal's structure and ground state.", "At its size, the gap in r²SCAN is typically 20 to 40% too narrow, by our tests, and can be under half the real one."]}, "run_times": {"this_property": ["Our DFT code, r²SCAN single point with Bader charges (32 atoms, 54 k-points): 27 s on 16 vCPUs (AMD EPYC)."]}}